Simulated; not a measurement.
{"formula": "K2TiO3", "space_group": "Cmcm", "property": "point defect", "of": {"defect": "Ga on Ti's site"}, "method": {"name": "HSE06 supercell at one k-point, with the atoms held where r²SCAN left them after a search in PBEsol, and corrected for its size", "program": "VASP 6.6.1, with our DFT code for the band gap and the permittivities, and pydefect 0.10.1 for the correction", "known_error": "Only two deep acceptors' levels were checked, which were 0.06 and 0.13 eV deeper than measured; it binds localised holes less deeply than our study in r²SCAN, by up to 2 eV in the widest gaps."}, "notes": ["Charges from +1 to −1 were calculated, in a supercell of 72 atoms whose images lie 10.0 Å apart. There, at one mean-value k-point, away from Γ, VASP relaxed ten defect structures with PBEsol, and then, with r²SCAN, the best at each charge that the defect held. A relaxation stops, often at its first step in the second functional, once it is predicted to gain under 4 meV more in the first or 8 meV in the second, and that gain is counted. One that runs out of steps may have up to 50 meV left. The size correction (after Kumagai and Oba) uses a static permittivity of 7 to 24 by axis.", "This Ga has no valence electron left to give once the defect's charge is −1, so at +1 the further holes are on the host's atoms. Only the nearest neighbours are listed, so longer bonds may be left out.", "The remaining notes are on the crystal's structure and ground state.", "In a wide-gap oxide of Ti, V, Nb, Ta, Mo or W, the gap in r²SCAN is typically 0 to 15% below the measured edge of absorption, by our tests."], "caution": "Some of these results are doubtful; see the notes after them.", "structure": {"cell": {"a": 10.029, "b": 6.955, "c": 5.446}, "sites": [["K", "8g", 0.1624, 0.1482, 0.25], ["Ti", "4c", 0, 0.5852, 0.25], ["O", "4c", 0, 0.8379, 0.25], ["O", "8e", 0.3737, 0, 0]], "relaxed_in": "r²SCAN", "starting_structure": "a calculated one from the Materials Project"}, "values": {"host_band_gap_eV": 5.19, "stable_charges": [1, 0, -1], "transition_levels": [{"charges": "+1/0", "above_valence_band_eV": 1.18, "below_conduction_band_eV": 4.01}, {"charges": "0/-1", "above_valence_band_eV": 1.34, "below_conduction_band_eV": 3.85}]}, "ground_state": {"method": "r²SCAN", "program": "our DFT code", "energy_above_hull_meV_per_atom": 0, "magnetic_order": "none"}, "notes_on_the_results": {"notes": ["VASP then ran HSE06 on three of the defect's structures and on the perfect cell, with the atoms held. Those are the states that were stable in r²SCAN or might become so, and the hybrid hasn't tested any other charge. The valence-band top is the perfect cell's highest level, moved by r²SCAN's step from its k-point to the true top, and the gap of 5.2 eV is HSE06's by our DFT code.", "As the Fermi level rises through the gap, the defect's charge goes from +1 to 0, then −1. (+1/0) lies 1.18 eV above the valence-band top and 4.01 eV below the conduction-band bottom. (0/−1) lies 1.34 eV above the valence-band top and 3.85 eV below the conduction-band bottom.", "Counting from the valence-band top, the study from r²SCAN's energies, in the same gap, has (+1/0) unsettled at 0.24 eV; (0/−1) at 1.98 eV. That study's energy at a charge of 0 isn't plain r²SCAN's, whose self-interaction tends to spread a carrier. The trapped hole's energy is taken from its orbital, as calculated in the same structure without that carrier.", "At a charge of −1, it has 5 O at 1.82 to 2.01 Å, where Ti had 5 O at 1.76 to 1.95 Å. At a charge of 0, with one unpaired electron and 87% of the atoms' spin on one O, it has 5 O at 1.91 to 1.94 Å, where Ti had 5 O at 1.76 to 1.95 Å. At a charge of +1, it has 5 O at 1.84 to 2.23 Å, where Ti had 5 O at 1.76 to 1.95 Å, and lies 0.3 Å off the site, and one O atom has moved 1.1 Å off its site, and two O have formed a bond of 1.54 Å.", "At a charge of 0, HSE06 leaves a force of 0.8 eV/Å, net of any in the perfect cell, on an atom, so that state might gain up to some tenths of an eV by relaxing. With self-interaction taken out, the study in r²SCAN traps a hole 1.98 eV from the valence-band top, at a charge of 0. Methods can differ by half an eV or more on such a carrier, even on one structure.", "The charge 0 is stable by only 0.08 eV, which is within this method's error, so it may not be stable at all. In the study in r²SCAN, the last hole at a charge of +1 is bound hardly more deeply, if at all, than one that traps itself in the perfect crystal, which gains 0.72 eV with its self-interaction avoided. So it may belong or pass to the host, and that charge may not be stable. In such a compound of Ti, HSE06's gap may be too wide as well as too narrow, and the levels' depths err with it."]}, "run_times": {"this_property": ["Our DFT code, r²SCAN single point (12 atoms, 75 k-points): 8 s on 4 vCPUs (AMD EPYC).", "Our DFT code, HSE06 single point with band energies (12 atoms, 36 k-points, bands at 2 k-points): 36 s on 16 vCPUs (AMD EPYC).", "Our DFT code, r²SCAN single point with band energies (12 atoms, 90 k-points, bands at 4 k-points): 8 s on 4 vCPUs (AMD EPYC).", "Our DFT code, r²SCAN DFPT Γ-point phonons, permittivity and Born charges with their ground state (12 atoms, 75 k-points, further k-points of its own for the field's response): 27 s on 16 vCPUs (AMD EPYC).", "pydefect, finite-size charge corrections, 19 runs: 2 to 3 s each on 4 vCPUs, summing to 39 s.", "Its runs, timed or not, include those on the perfect crystal, and the semilocal search for the defect's structures."]}}